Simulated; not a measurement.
{"formula": "Ba2CaCu2CdO6", "space_group": "P4/mmm", "property": "refractive index and optical absorption", "method": {"name": "r²SCAN by independent particles, moved to HSE06's gap, without excitons, local fields, phonons or spin–orbit coupling", "program": "dft", "known_error": "We have no test on magnets, and in our tests on 54 other crystals with direct gaps over 1.2 eV, it missed the refractive index measured below the gap by 3% on average."}, "notes": ["The onsets share the error of HSE06's gap. In our tests on nine magnetic oxides of copper, HSE06's gap was always wider than the measured one, by 1.4 eV on average.", "The remaining notes are on the crystal's structure and ground state.", "r²SCAN can choose the wrong magnetic order, or give one to a crystal that really has none."], "caution": "Some of these results are doubtful; see the notes after them.", "values": {"refractive_index_at_long_wavelengths": 2.38, "electronic_permittivity": 5.68, "refractive_index_at_589_nm": 3.2, "refractive_index_at_589_nm_by_polarisation": {"across c": 3.54, "along c": 2.37}, "birefringence_at_long_wavelengths": 0.308, "birefringence_at_589_nm": 1.169, "abbe_number": null, "onset_of_direct_absorption_at_1_per_μm_eV": 1.99, "onset_above_band_gap_eV": 0.55, "onset_of_direct_absorption_at_10_per_μm_eV": 2.3, "direct_absorption_at_589_nm_per_μm": 1.8, "efficiency_of_an_ideal_solar_cell_0.5_μm_thick_by_direct_absorption_percent": 15.4}, "structure": {"cell": {"a": 3.859, "c": 12.878}, "sites": [["Ba", "2g", 0, 0, 0.2695], ["Ca", "1a", 0, 0, 0], ["Cu", "2h", 0.5, 0.5, 0.1166], ["Cd", "1d", 0.5, 0.5, 0.5], ["O", "2h", 0.5, 0.5, 0.3475], ["O", "4i", 0, 0.5, 0.121]], "relaxed_in": "r²SCAN", "starting_structure": "a calculated one from the Alexandria database"}, "ground_state": {"method": "r²SCAN", "program": "dft", "energy_above_hull_meV_per_atom": 80, "magnetic_order": "antiferromagnetic"}, "notes_on_the_results": {"notes": ["Every transition is moved up by 1.10 eV, which makes the least direct gap 1.91 eV, as in HSE06. The band gap in HSE06 is 1.45 eV, and without phonons nothing is absorbed between the two.", "The transition across r²SCAN's least direct gap is forbidden or nearly so: its Kane energy 2|p|²/m is under 0.01 eV. The first transition at that point whose mean Kane energy is 1 eV or more lies 0.43 eV higher.", "Some polarisation reaches 1 per μm at 1.96 eV, and at 2.14 eV all of them do, a spread of 0.18 eV. By axis, it is first reached at 1.96 eV across c and 2.14 eV along c.", "Up to 9 eV, the mean ε₂, smoothed by 0.1 eV, has peaks of 13 at 2.4 eV, 3.0 at 4.4 eV, 3.7 at 6.4 eV and 3.4 at 7.0 eV.", "Light of 589 nm lies above the direct gap, so the index there is the real part of a complex one, which we haven't tested and which can change fast with the wavelength. The mean index doesn't rise from 656 nm to 486, where it is 2.88 and 2.18, so it has no Abbe number.", "Sunlight (AM1.5G) offers 31.0 mA/cm² above the band gap of 1.45 eV, of which a film 500 nm thick on a mirror, with no reflection at its front, absorbs 14.8 by direct transitions. With only the radiative loss of a perfect absorber with that gap, a film's efficiency would be 15.4%. With so indirect a gap a real film also absorbs with a phonon's help, as silicon does, and could be far more efficient. That is as uncertain as the absorption near the edge.", "The shift exceeds the gap that it corrects, so the strength of the absorption near the edge is uncertain. Where that absorption is strong, the index is uncertain too, even at long wavelengths. In a magnet one shift for all transitions is crude, and those within an ion's own shell, which colour many such crystals, are missing.", "The remaining notes are on the crystal's structure and ground state.", "Without a U, the gap in r²SCAN of a compound with moments on an open d shell can be several times too narrow."]}, "run_times": {"this_property": ["HSE06 single point with band energies (24 atoms, 16 k-points, bands at 5 k-points, spin-polarised): 1.8 min on 16 vCPUs (Intel Xeon).", "r²SCAN single point with independent-particle optics (24 atoms, 100 k-points, 50-point k-mesh for the optics, 233 bands, k·p interpolation between the k-points, spin-polarised): 73 s on 16 vCPUs (Intel Xeon).", "r²SCAN single point with independent-particle optics (24 atoms, 100 k-points, 1 k-point for the optics, 62 empty bands, spin-polarised): 17 s on 16 vCPUs (AMD EPYC).", "Together these used 52 vCPU-minutes."]}}